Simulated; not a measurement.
{"formula": "CeAcS3", "space_group": "Pnma", "property": "magnetic ground state among collinear orders", "method": {"name": "r²SCAN+rVV10", "program": "dft", "known_error": "On compounds of Ce, Yb and the actinides in our tests, it told rightly whether a magnet has a net moment or is an antiferromagnet in 29 of 41, and gave moments to 30 of 43 that have no magnetic order."}, "notes": ["The moments are spins alone, and a site's is that within a sphere whose radius is about 0.4 of its atom's shortest bond.", "The values with spin–orbit coupling rest on a further run, with no atom moved and the spins started along c. All the others leave it out. A small change in Ce's spin doesn't show that the coupling matters little.", "r²SCAN leaves the 4f electron of trivalent Ce at the Fermi level, which can make an insulator a metal. A partly filled 4f shell has several states in r²SCAN, and a calculation can end in one that is up to 0.1 eV per atom above the lowest.", "Beside the open 4f shell of trivalent Ce, Eu or Yb, the gap in r²SCAN+rVV10 usually opens at the 4f levels, and was 4 to 8 times too narrow in our tests on five oxides.", "The moment on Ce is the spin alone, without the orbital moment, which opposes the spin and is usually larger."], "caution": "Some of these results are doubtful; see the notes after them.", "values": {"magnetic_order": "antiferromagnetic", "kind_of_order_is_decided_in_this_method": false, "net_moment_μB_per_formula_unit": 0.0, "site_moments_μB": {"Ce": [0.98, -0.98]}, "with_spin_orbit": {"sizes_of_spin_moments_μB": {"Ce": 0.97}}, "without_it_on_the_same_k_points": {"sizes_of_spin_moments_μB": {"Ce": 0.98}}, "list_of_orders": [{"order": "the ground state's order (spins opposed in all of the Ce–Ce pairs at 4.24 Å, half at 4.36 Å, half at 4.84 Å and none at 7.58 Å)", "energy_meV_per_magnetic_atom": -64}, {"order": "spins opposed in all of the Ce–Ce pairs at 4.24 Å, half at 4.36 Å, half at 4.84 Å and all at 7.58 Å", "energy_meV_per_magnetic_atom": -64}, {"order": "spins opposed in all of the Ce–Ce pairs at 4.24 Å, half at 4.36 Å, half at 4.84 Å and half at 7.58 Å", "energy_meV_per_magnetic_atom": -63}, {"order": "spins opposed in none of the Ce–Ce pairs at 4.24 Å, none at 4.36 Å, none at 4.84 Å and all at 7.58 Å", "energy_meV_per_magnetic_atom": -63}, {"order": "parallel spins", "energy_meV_per_magnetic_atom": 0}]}, "structure": {"cell": {"a": 7.664, "b": 4.226, "c": 15.959}, "sites": [["Ce", "4c", 0.2314, 0.25, 0.0439], ["Ac", "4c", 0.3567, 0.25, 0.7995], ["S", "4c", 0.1298, 0.25, 0.4399], ["S", "4c", 0.3512, 0.25, 0.216], ["S", "4c", 0.4874, 0.25, 0.6059]], "relaxed_in": "r²SCAN+rVV10", "starting_structure": "a calculated one from the Alexandria database"}, "ground_state": {"method": "r²SCAN+rVV10", "program": "dft", "energy_above_hull_meV_per_atom": 0}, "notes_on_the_results": {"notes": ["By their coarse meshes of k-points, the list's energies can be several meV off.", "Learned potentials relaxed some other structures of this formula and put them higher, and DFT didn't calculate them, so one may still be lower.", "The magnetic order is undecided, since the states that were compared may fill their orbitals differently. The values are for the one that ends lowest. Spins are opposed in all of the Ce–Ce pairs at 4.23 Å and in half at 4.36 Å. The spins form (010) layers 2.1 Å apart, two up and two down.", "This is the lowest state found from 11 collinear starts. The list's distances and energies, per Ce, are from rougher runs with fewer k-points, on the structure relaxed from parallel spins. With the two compared states relaxed and with the full k-points, this state lies 64 meV per Ce below parallel spins. The list leaves out further states, from −62 up.", "In our runs on such 4f spins, the parallel order and the best opposed one mostly lie within a few meV, so a difference this large probably comes from another filling of the 4f orbitals. So the order is in doubt.", "The ground state's band edges weren't searched for again with spin–orbit coupling, so its gap with that may be too wide."]}}